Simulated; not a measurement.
{"formula": "LaAu2Ga2", "space_group": "I4/mmm", "property": "Bader charges", "method": {"name": "r²SCAN, with Bader's analysis of the density", "program": "our DFT code", "known_error": "In our tests on over 100 crystals, our DFT code's and VASP's mean charges of an element differed by 0.01 e in the median, and by about 0.3 e at most, in perchlorates, where our DFT code's match a calculation with all the electrons."}, "notes": ["A Bader charge is not an oxidation state: in a salt it's usually smaller, and in an alloy it also counts how the atoms share the space.", "Our own script averages the atoms' charges, and gives any maximum of the density on a bond between two like atoms of a non-metal or metalloid to those atoms.", "Electrons between the atoms, as in an electride, count as an atom's unless the density has a maximum there.", "The values leave out spin–orbit coupling."], "caution": "The crystal's structure or ground state is in some doubt; see the notes after the results.", "values": {"mean_charges_e": {"La": 1.64, "Au": -0.94, "Ga": 0.12}, "mean_basin_volumes_Å3": {"La": 22.5, "Au": 24.1, "Ga": 16.8}}, "structure": {"cell": {"a": 4.534, "c": 10.161}, "sites": [["La", "2a", 0, 0, 0], ["Au", "4d", 0, 0.5, 0.25], ["Ga", "4e", 0, 0, 0.3781]], "relaxed_in": "r²SCAN", "starting_structure": "a calculated one from the Alexandria database"}, "ground_state": {"method": "r²SCAN", "program": "our DFT code", "energy_above_hull_meV_per_atom": 34, "magnetic_order": "none"}, "notes_on_the_results": {"notes": ["The remaining notes are on the crystal's structure and ground state.", "The crystal lies 34 meV per atom above another structure of this formula, one from Alexandria in space group P4/nmm."]}, "run_times": {"this_property": ["Our DFT code, r²SCAN single point with Bader charges (5 atoms, 864 k-points): 22 s on 4 vCPUs (Intel Xeon)."]}}